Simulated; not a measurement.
{"formula": "CeFe4P12", "space_group": "Im-3", "property": "point defect", "of": {"defect": "Ge on P's site"}, "method": {"name": "HSE06 supercell at one k-point, with the atoms held where r²SCAN left them after a search in PBEsol, and corrected for its size", "program": "VASP 6.6.1, with our DFT code for the band gap and the permittivities, and pydefect 0.10.1 for the correction"}, "notes": ["Charges from +1 to −1 were calculated, in a supercell of 68 atoms whose images lie 11.0 Å apart. There, at one mean-value k-point, away from Γ, VASP relaxed eight defect structures with PBEsol, and then, with r²SCAN, the best at each charge that the defect held. A relaxation stops, often at its first step in the second functional, once it is predicted to gain under 4 meV more in the first or 8 meV in the second, and that gain is counted. One that runs out of steps may have up to 50 meV left. The size correction (after Kumagai and Oba) uses a static permittivity of 38.", "HSE06 may make the gap of a non-magnetic compound of Fe far too wide, as it does pyrite's by over 1 eV, so levels may lie nearer one edge or both than is given.", "The remaining notes are on the crystal's structure and ground state.", "r²SCAN leaves the 4f electron of trivalent Ce at the Fermi level, which can make an insulator a metal. A partly filled 4f shell has several states in r²SCAN, and a calculation can end in one that is up to 0.1 eV per atom above the lowest."], "caution": "Some of these results are doubtful; see the notes after them.", "structure": {"cell": {"a": 7.761}, "sites": [["Ce", "2a", 0, 0, 0], ["Fe", "8c", 0.25, 0.25, 0.25], ["P", "24g", 0, 0.151, 0.3513]], "relaxed_in": "r²SCAN", "starting_structure": "a calculated one from the Materials Project"}, "values": {"host_band_gap_eV": 1.15, "stable_charges": null, "transition_levels": null}, "ground_state": {"method": "r²SCAN", "program": "our DFT code", "energy_above_hull_meV_per_atom": 0, "magnetic_order": "none"}, "notes_on_the_results": {"notes": ["VASP then ran HSE06 on two of the defect's structures and on the perfect cell, with the atoms held. Those are the states that were stable in r²SCAN or might become so, and the hybrid hasn't tested any other charge. The valence-band top is the perfect cell's highest level, moved by r²SCAN's step from its k-point to the true top, and the gap of 1.2 eV is HSE06's by our DFT code.", "The defect seems to be neutral at every Fermi level, with no level found in the gap. No positive state was found to be stable in the gap. No negative state was found to be stable in the gap (though the crossing (0/−1) lies only 0.02 eV inside the conduction band).", "Counting from the valence-band top, the study from r²SCAN's energies, in the same gap, has (0/−1) shallow, under 0.01 eV from the valence-band top by a hydrogen-like model.", "At a charge of 0, with one unpaired electron and 87% of the atoms' spin on four Fe and four Ce, it has 2 Fe at 2.32 Å and 2 P at 2.37 to 2.44 Å, where P had 2 Fe at 2.23 Å and 2 P at 2.31 to 2.34 Å.", "At a charge of 0 a carrier has a wide orbital, which in so small a cell gains up to 0.14 eV too much by exchange with itself, so it may be bound that much less.", "At a charge of 0 the host's own atoms have taken moments in the hybrid, which the runs without spin lack. That can make it far too stable, so these levels and energies can't be trusted. Much of the conduction-band bottom lies on Ce, whose 4f levels r²SCAN misplaces, so the defect's levels are less sure than usual.", "In our runs such a defect very seldom keeps an odd electron at every Fermi level, so another stable charge and its level may well have been missed. Only the nearest neighbours are listed, so longer bonds may be left out.", "The remaining notes are on the crystal's structure and ground state.", "At its size, the gap in r²SCAN is typically 20 to 40% too narrow, by our tests, and can be under half the real one."], "on_the_method": {"known_error": "Only two deep acceptors' levels were checked, which were 0.06 and 0.13 eV deeper than measured."}}, "run_times": {"this_property": ["Our DFT code, r²SCAN single point (17 atoms, 4×4×4 k-mesh): 22 s on 4 vCPUs (Intel Xeon Platinum 8175M).", "Our DFT code, HSE06 single point with band energies (17 atoms, 4×4×4 k-mesh, bands at 1 k-point): 54 s on 16 vCPUs (Intel Xeon).", "Our DFT code, r²SCAN single point with band energies (17 atoms, 5×5×5 k-mesh, bands at 4 k-points): 10 s on 4 vCPUs (Intel Xeon).", "Our DFT code, r²SCAN DFPT Γ-point phonons, permittivity and Born charges with their ground state (17 atoms, 6×6×6 k-mesh, 8×8×8 k-mesh for the field's response in a reduced basis): 9.9 min on 16 vCPUs (AMD EPYC).", "pydefect, finite-size charge corrections, 9 runs: 2 to 3 s each on 4 vCPUs (AMD EPYC), summing to 22 s.", "Its runs, timed or not, include those on the perfect crystal, and the semilocal search for the defect's structures."]}}